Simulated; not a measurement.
{"compound": "Sn(C10H20NO3)(OtBu)", "formula": "C14H29NO4Sn", "g_per_mol": 394.1, "ligands_with_charges_guessed_from_their_bond_lengths": {"C10H20NO3": "CC(C)([O-])CN(CC[O-])CC(C)(C)[O-], bound by 1 N and 3 O", "OtBu": "CC(C)(C)[O-], bound by 1 O"}, "crystal": "The start is a measured structure (at 173 K, Thomas Zöller and Klaus Jurkschat, 2013, doi:10.1021/ic302042n; COD 4333813). As it's used here, it's in P2_1/c and is made of molecules, with 8 C14H29NO4Sn in a primitive cell.", "method": "Plane-wave PAW DFT in VASP 6.6.1, at 520 eV, without spin–orbit coupling. rev-vdW-DF2 relaxed the crystal, with its cell and in its starting symmetry unless a mode at Γ proved clearly unstable, and the free molecule. r²SCAN-D4, r²SCAN+rVV10 and, in all but the dearest crystals, PBE0-D4 are single points on those structures. The compound is taken to stay this crystal and to evaporate whole: melting, other crystal forms, the loss of a ligand and decomposition weren't calculated, so a value doesn't show that it can be sublimed. Each molecule is in a cube that keeps it over 9 Å from its images, with a dipole correction. The crystal's k-mesh is 2×1×1 for its energies, in a primitive cell of 10.4×14.6×22.8 Å, and repeats over at least 10.5 Å for its relaxation. PBE0's exact exchange is cut off at 7 Å in both phases. No larger or smaller molecule was tried in the vapour. Its vibrations weren't calculated, so it has no vapour pressure, and the crystal's stability is untested.", "known_errors": ["In a check against measurements, rev-vdW-DF2 met our marks for enthalpies and temperatures, but missed our mark for changes between like compounds. They're mostly halides, carbonyls, cyclopentadienyls and β-diketonates, with no amide or alkoxide. Some vibrations, single points and gases' shapes were redone after its first scores.", "On 69 measured crystals the enthalpy's mean error was 13% in rev-vdW-DF2, 13% in r²SCAN-D4, 19% in r²SCAN+rVV10 and 11% in PBE0-D4, with biases of +8%, +3%, +17% and +3%. Part of that is the measurements', as two of one compound differ by 13% on average, in the 39 that have several. In rev-vdW-DF2 the change between 92 like pairs was off by 14 kJ/mol (81% of its mean size), with the right sign in 40 of the 53 changes of 10 kJ/mol or more.", "On 29, the kelvins at which a measured pressure is reached were off by 8%, 12%, 8% and 12%, in that order of methods, and the pressures by a mean 1.0, 1.6, 1.0 and 1.7 powers of ten. For the 16 metal-organics, hypothetical packings included, log10 of the calculated pressure over the measured one averaged +1.2, +1.9, +0.1 and +2.4, and 9 M(acac)3's entropies of sublimation were 12 to 20% too high, which r²SCAN+rVV10's high enthalpies offset.", "Hypothetical packings were off by 24% in 25 enthalpies and 15% in 6 temperatures, in rev-vdW-DF2. The worst temperature, ZrBr4's, was off by -44%.", "A second DFT program, our DFT code, repeated 44 early crystals' static energies on the same structures. It differed by a mean 1.5% in r²SCAN+rVV10, but was always lower in rev-vdW-DF2: by 4 to 7% for compounds with carbon, and by up to 18% for halides.", "In small crystals, 680 eV (six tested) or finer grids (five) moved the static energies by 0.6% at most. Another 3 Å on the least vacuum and the mesh's least repeat (eleven) moved them by up to 0.3%, or 2% in SbI3. A larger cell for the vibrations moved six crystals' entropies by up to 1.6%, and their lowest optical modes by up to 7%, but in 39 whose first cell had forces of over 0.04 eV/Å it moved the entropy by up to 6%, and in 17 of those a low mode by 10 to 58%. ", "For a random 30 early molecules of over 35 atoms, a longer search of the gas's shapes, from another seed, gained at most 0.6 kJ/mol (0.3% of the static energy). "], "spin": {"net_unpaired_electrons": "0", "about": "No other spin of the crystal's own molecule was calculated."}, "sublimation": [{"change": "Sn(C10H20NO3)(OtBu), crystal → Sn(C10H20NO3)(OtBu), gas", "static_energy_kJ_per_mol": {"rev-vdW-DF2": 130.5, "r²SCAN-D4": 118.1, "r²SCAN+rVV10": 134.4, "PBE0-D4": 114.4, "range": "20.0 kJ/mol, 16% of their mean size"}, "enthalpy_at_298_K_kJ_per_mol_guessed_as_2RT_less": {"rev-vdW-DF2": 125.6, "r²SCAN-D4": 113.1, "r²SCAN+rVV10": 129.5, "PBE0-D4": 109.4, "range": "20.1 kJ/mol, 17% of their mean size"}}], "parts_of_the_first_static_energy_kJ_per_mol": {"parting_the_rigid_molecules_in_rev-vdW-DF2": 137.9, "their_relaxing_in_the_gas_in_rev-vdW-DF2": -7.4, "the_D4_term_of_r²SCAN-D4": 68.1, "the_D4_term_of_PBE0-D4": 106.8}, "in_rev-vdW-DF2": {"mean_bonds_Å": {"measured": {"Sn–O": 1.967, "Sn–N": 2.29}, "relaxed_crystal": {"Sn–O": 2.02, "Sn–N": 2.341}, "gas": {"Sn–O": 2.013, "Sn–N": 2.401}}, "crystal": {"density_g_per_cm3": 1.519, "short_contacts_between_molecules_Å": {"O···H": 2.34, "C···H": 2.69, "H···H": 2.17, "Sn···C": 3.83}, "space_group": "P2_1/c", "hall_symbol": "-P 2ybc", "cell_Å_and_degrees": [14.623, 10.378, 22.792, 90.0, 94.805, 90.0], "fractional_sites": "Sn 0.5686 0.2941 0.8414; Sn 0.8762 0.0187 0.1508; O 0.6095 0.2501 0.7606; O 0.6330 0.4634 0.8483; O 0.6182 0.1979 0.9152; O 0.4386 0.3599 0.8361; O 0.8524 0.9635 0.2334; O 0.8918 0.8379 0.1235; O 0.9940 0.1026 0.1286; O 0.7589 0.0825 0.1063; N 0.4917 0.0996 0.8256; N 0.8650 0.2222 0.1956; C 0.6611 0.6691 0.8907; C 0.5788 0.5035 0.9462; C 0.7465 0.4742 0.9322; C 0.6978 0.0198 0.8737; C 0.6247 0.0003 0.9692; C 0.2800 0.3149 0.8166; C 0.3629 0.2539 0.9136; C 0.5472 0.1615 0.7303; C 0.6545 0.5255 0.9048; C 0.6161 0.0604 0.9078; C 0.3702 0.2659 0.8471; C 0.5233 0.0493 0.7696; C 0.5209 0.0197 0.8776; C 0.3925 0.1342 0.8187; C 0.0395 0.8101 0.0821; C 0.9056 0.6616 0.0593; C 0.9004 0.8875 0.0189; C 0.1001 0.2770 0.1403; C 0.0740 0.1324 0.2253; C 0.6541 0.2588 0.0864; C 0.8155 0.2711 0.0576; C 0.8071 0.0631 0.2633; C 0.9348 0.8018 0.0708; C 0.0288 0.1986 0.1700; C 0.7539 0.2213 0.1039; C 0.8558 0.1926 0.2586; C 0.9503 0.2916 0.1844; C 0.7794 0.2771 0.1663; H 0.7045 0.6832 0.8540; H 0.6915 0.7226 0.9293; H 0.5924 0.7087 0.8779; H 0.5765 0.4017 0.9601; H 0.5115 0.5305 0.9242; H 0.5911 0.5624 0.9863; H 0.7425 0.3692 0.9379; H 0.8019 0.4960 0.9038; H 0.7644 0.5187 0.9755; H 0.7620 0.0436 0.9003; H 0.6985 0.0720 0.8316; H 0.6974 0.9156 0.8644; H 0.6919 0.0222 0.9925; H 0.6167 0.8947 0.9665; H 0.5712 0.0392 0.9954; H 0.2633 0.4090 0.8354; H 0.2230 0.2486 0.8227; H 0.2868 0.3276 0.7691; H 0.3419 0.3476 0.9308; H 0.4296 0.2282 0.9370; H 0.3116 0.1807 0.9234; H 0.5793 0.1210 0.6922; H 0.4835 0.2119 0.7132; H 0.5843 0.9892 0.7798; H 0.4690 0.9891 0.7473; H 0.5214 0.9168 0.8650; H 0.4696 0.0321 0.9098; H 0.3514 0.0563 0.8366; H 0.3731 0.1413 0.7711; H 0.0608 0.9097 0.0928; H 0.0729 0.7782 0.0430; H 0.0632 0.7472 0.1193; H 0.9281 0.6015 0.0978; H 0.9362 0.6229 0.0204; H 0.8303 0.6551 0.0519; H 0.9196 0.9890 0.0278; H 0.8250 0.8814 0.0114; H 0.9307 0.8592 0.9782; H 0.1541 0.2125 0.1267; H 0.1312 0.3489 0.1715; H 0.0685 0.3264 0.1008; H 0.1325 0.0740 0.2129; H 0.0258 0.0666 0.2449; H 0.0990 0.2034 0.2588; H 0.6085 0.2130 0.1164; H 0.6337 0.2286 0.0409; H 0.6455 0.3643 0.0890; H 0.7901 0.2324 0.0143; H 0.8872 0.2394 0.0669; H 0.8142 0.3772 0.0550; H 0.8072 0.0370 0.3102; H 0.7342 0.0718 0.2464; H 0.8175 0.2703 0.2790; H 0.9251 0.1876 0.2812; H 0.9734 0.3528 0.2224; H 0.9346 0.3549 0.1462; H 0.7848 0.3833 0.1646; H 0.7235 0.2526 0.1939"}, "gas": {"Sn(C10H20NO3)(OtBu)": {"search": "The learned potential OrbMol-v2 relaxed 24 shaken starts, with any groups turned, and no other isomer tried. DFT relaxed the shape that it has in the crystal's start, and the potential's lowest. They ended within 0.3 kJ/mol.", "ligand_atoms_at_bonding_distance": "Sn has 1 N and 4 O", "dipole_D": 5.96, "structure_Å": "Sn -0.516 0.123 0.102; O -1.793 -0.840 1.335; O -1.881 1.103 -0.940; O 0.537 -0.887 -1.318; O 0.496 1.604 1.030; N 1.014 -1.155 1.439; C -2.727 2.732 -2.421; C -0.256 2.266 -2.370; C -1.843 0.542 -3.303; C 0.035 -3.211 -0.868; C 2.196 -2.486 -1.920; C 2.202 2.299 2.538; C 2.793 1.301 0.313; C -1.188 -1.240 2.552; C -1.654 1.650 -2.262; C 1.118 -2.123 -0.896; C 1.805 1.259 1.488; C 0.135 -1.975 2.306; C 1.824 -1.931 0.480; C 1.757 -0.124 2.197; H -3.725 2.292 -2.284; H -2.675 3.188 -3.422; H -2.587 3.518 -1.664; H 0.520 1.485 -2.301; H -0.098 3.000 -1.565; H -0.127 2.773 -3.340; H -1.086 -0.244 -3.164; H -2.843 0.094 -3.194; H -1.749 0.943 -4.326; H -0.364 -3.341 -1.885; H -0.809 -2.927 -0.220; H 0.436 -4.179 -0.524; H 1.736 -2.637 -2.907; H 2.718 -3.414 -1.633; H 2.934 -1.674 -2.002; H 2.246 3.294 2.073; H 3.189 2.071 2.971; H 1.455 2.328 3.346; H 2.820 2.324 -0.092; H 2.479 0.633 -0.503; H 3.813 1.024 0.628; H -1.879 -1.925 3.074; H -1.021 -0.369 3.221; H -0.072 -2.917 1.783; H 0.645 -2.214 3.259; H 2.096 -2.912 0.913; H 2.754 -1.375 0.304; H 2.776 -0.482 2.433; H 1.222 0.025 3.147"}}}, "run_times": ["r²SCAN single point on a molecule, to choose its spin, in VASP (49 atoms): 116 s on 16 vCPUs (AMD EPYC).", "rev-vdW-DF2 relaxation of a crystal and its cell in VASP, 2 runs (392 atoms): 2,218 to 11,251 s each on 32 vCPUs (AMD EPYC, Intel Xeon).", "single points on a crystal, up to r²SCAN+rVV10, in VASP (392 atoms): 2,077 s on 32 vCPUs (AMD EPYC).", "single points on a crystal, up to PBE0, in VASP (392 atoms): 10,787 s on 32 vCPUs (AMD EPYC).", "rev-vdW-DF2 single point on a molecule in its crystal's shape, in VASP, 2 runs (49 atoms): 115 to 141 s each on 16 vCPUs (AMD EPYC, Intel Xeon).", "a search of a molecule's shapes, with the learned potential OrbMol-v2 (49 atoms): 88 s on 8 vCPUs (AMD EPYC).", "rev-vdW-DF2 relaxation of a molecule in VASP, 2 runs (49 atoms): 529 to 568 s each on 16 vCPUs (AMD EPYC).", "single points on a molecule, up to r²SCAN+rVV10, in VASP (49 atoms): 320 s on 16 vCPUs (AMD EPYC).", "single points on a molecule, up to PBE0, in VASP (49 atoms): 423 s on 16 vCPUs (AMD EPYC)."]}